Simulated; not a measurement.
{"formula": "Yb4Rh7Ge6", "space_group": "Im-3m", "property": "plasma frequency and Fermi velocity", "method": {"name": "r²SCAN", "program": "The DFT code and BoltzTraP2 26.3.1", "known_error": "In our tests on 28 metals, its plasma frequencies missed the measured ones by 13% in the median and were mostly too high, most of all in the magnets Fe and FeSn, at 1.7 and 2.6 times the measured."}, "notes": ["BoltzTraP2 interpolated the bands from 580 irreducible k-points. The sums over the Fermi surface are at 300 K, without spin–orbit coupling. The plasma frequency is Drude's, unscreened. All electrons are taken to have one mean free path λ, which isn't calculated. Correlations that make electrons heavier are left out.", "These are the figures of the magnetic order that is given, and can change much with that order.", "The remaining notes are on the crystal's structure and ground state.", "r²SCAN binds trivalent Yb too weakly, by about 0.6 eV for each Yb atom beyond its usual error, and divalent YbCl₂ by 0.4, in our tests against measurement. It also puts Yb's filled 4f levels too high, which narrows the gap of a compound of divalent Yb or closes it.", "r²SCAN can give a metal moments that are too large, or that the real one lacks, and can choose the wrong order."], "caution": "The crystal's structure or ground state is in some doubt; see the notes after the results.", "values": {"plasma_frequency_eV": 1.89, "rms_fermi_velocity_1e5_m_per_s": 1.22, "resistivity_times_mean_free_path_1e-16_ohm_m2": 27.4, "spin_polarisation_of_current_percent": 31}, "structure": {"cell": {"a": 8.325}, "sites": [["Yb", "8c", 0.25, 0.25, 0.25], ["Rh", "2a", 0, 0, 0], ["Rh", "12d", 0.25, 0, 0.5], ["Ge", "12e", 0.3232, 0, 0]], "relaxed_in": "r²SCAN", "starting_structure": "a measured one from the Crystallography Open Database"}, "ground_state": {"method": "r²SCAN", "program": "dft", "energy_above_hull_meV_per_atom": 12, "magnetic_order": "ferrimagnetic"}, "notes_on_the_results": {"notes": ["The mean plasma frequency is 1.53 eV for the majority spin and 1.11 eV for the minority spin, which add in squares. In these sums the two spins have 0.42 and 1.13 states per eV and atom, with root-mean-square velocities of 1.91 and 0.84 × 10⁵ m/s. With one relaxation time, the current's spin polarisation is 31%, in favour of the majority spin.", "The remaining notes are on the crystal's structure and ground state.", "Spin–orbit coupling takes the ground state's density of states at the Fermi level from 1.19 to 1.48 per eV per atom. So large a change may come from a sharp peak, and is then unreliable.", "Spin–orbit coupling takes the ground state's largest spin moment from 0.44 to 0.30 μB."]}, "run_times": {"this_property": ["r²SCAN single point with band energies, with its SCF unconverged, 5 runs (17 atoms, 8×8×8 k-mesh, spin-polarised): from 4.6 min (bands at 290 k-points) to 5.4 min (bands at 231 k-points) on 16 vCPUs (AMD EPYC), summing to 25 min.", "r²SCAN single point with band energies, 5 runs (17 atoms, 8×8×8 k-mesh, spin-polarised): from 8.6 min (bands at 290 k-points) to 10 min (bands at 85 k-points) on 32 vCPUs (AMD EPYC), summing to 48 min.", "r²SCAN single point with band energies, 11 runs (17 atoms, 8×8×8 k-mesh, spin-polarised): from 4.7 min to 6.8 min (both of those: bands at 160 k-points) on 16 vCPUs (AMD EPYC), summing to 59 min.", "BoltzTraP2, band interpolation and Boltzmann transport, 4 runs (17 atoms, 17 bands): from 7 s (44 irreducible k-points) to 10 s (580 irreducible k-points) on 4 vCPUs (AMD EPYC), summing to 32 s.", "Together these used 48 vCPU-hours."]}}